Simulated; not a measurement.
{"material": "amorphous Sn₇₀In₂₀Zn₁₀ oxide", "nominal_atomic_percent": {"In": 7.14, "O": 64.29, "Sn": 25.0, "Zn": 3.57}, "how_its_cells_were_made": "The learned potential PET-MAD-S 1.6 cooled 6 melts of about 100 atoms (starting temperature 3300 to 3700 K) at 73 to 220 K/ps, with its pressure corrected to DFT's, to 45% of their starting temperature, and then to 300 K in a few ps. VASP, in r²SCAN+rVV10 without spin, then relaxed each glass's atoms and volume at 0 K. Springs kept the hot anions from pairing. So fast a quench leaves more disorder than a real glass has, and the composition may really crystallise or unmix.", "cell": "Number 3 of 6. One cell's values scatter about the glass's.", "atoms_in_the_cell": {"In": 8, "O": 65, "Sn": 25, "Zn": 3}, "structure": {"method": "A learned potential's quench, last relaxed in r²SCAN+rVV10 by our DFT code.", "cubic_cell_side_angstrom": 11.014, "positions_angstrom": {"In": [[5.91, 4.92, 1.45], [0.34, 5.95, 3.74], [5.72, 10.82, 4.71], [0.45, 0.9, 10.73], [10.07, 0.8, 3.08], [5.77, 9.06, 1.67], [3.23, 8.74, 4.27], [10.92, 3.42, 8.07]], "O": [[8.68, 6.54, 10.68], [7.18, 0.56, 0.14], [10.38, 4.05, 3.21], [3.59, 10.87, 4.33], [8.39, 7.59, 3.69], [4.9, 0.14, 6.89], [4.31, 3.31, 6.29], [8.93, 8.99, 9.41], [1.78, 4.37, 7.41], [5.48, 5.7, 5.31], [0.8, 10.4, 9.17], [5.29, 8.61, 4.54], [2.22, 9.08, 6.06], [1.88, 5.45, 10.31], [4.34, 6.19, 8.27], [3.41, 9.81, 8.63], [10.08, 7.96, 6.64], [7.97, 5.0, 1.96], [2.22, 4.9, 4.62], [5.79, 2.88, 0.77], [0.92, 2.76, 9.78], [6.02, 1.79, 3.95], [7.26, 0.28, 8.34], [3.4, 7.61, 10.53], [6.34, 7.0, 2.23], [9.1, 2.32, 7.89], [8.49, 3.42, 10.66], [9.84, 10.54, 6.75], [2.95, 3.26, 1.12], [0.59, 7.74, 9.02], [7.38, 5.76, 7.84], [2.4, 0.72, 0.47], [10.27, 10.46, 1.19], [7.55, 10.43, 5.56], [9.97, 9.81, 3.85], [4.01, 5.8, 1.74], [7.89, 8.83, 1.16], [6.63, 10.54, 2.79], [0.2, 2.94, 5.99], [0.03, 2.32, 1.34], [4.57, 0.77, 1.63], [2.34, 1.53, 6.96], [1.09, 10.88, 2.99], [4.91, 0.96, 9.44], [1.33, 8.57, 0.7], [6.68, 2.19, 6.44], [8.48, 1.95, 2.2], [5.81, 8.33, 8.08], [3.88, 3.19, 9.29], [3.75, 8.73, 2.16], [6.1, 5.73, 10.51], [10.22, 5.54, 5.46], [7.5, 7.6, 6.02], [9.54, 0.7, 10.0], [7.76, 4.38, 4.86], [10.51, 4.93, 0.45], [5.67, 9.16, 10.54], [9.82, 5.13, 8.58], [9.19, 1.69, 4.83], [1.57, 5.39, 2.03], [5.09, 4.08, 3.25], [1.58, 7.77, 3.34], [6.6, 3.21, 8.98], [10.41, 7.22, 2.12], [2.58, 2.46, 3.74]], "Sn": [[8.89, 8.93, 5.31], [3.15, 4.32, 2.92], [7.91, 1.81, 9.6], [2.82, 0.75, 2.64], [8.39, 0.94, 6.59], [10.4, 9.24, 8.16], [2.64, 7.18, 1.42], [7.88, 5.03, 9.55], [9.37, 3.63, 1.48], [5.24, 7.33, 9.72], [8.66, 10.15, 10.96], [3.0, 4.9, 8.81], [2.02, 8.91, 9.8], [6.56, 7.04, 4.31], [1.17, 3.93, 0.43], [5.56, 10.2, 8.7], [8.45, 6.98, 1.66], [5.19, 2.28, 7.84], [6.53, 1.39, 2.02], [2.22, 3.19, 5.77], [0.19, 9.07, 2.39], [4.07, 1.96, 11.0], [2.91, 10.72, 6.8], [9.6, 3.68, 4.98], [5.98, 3.57, 5.0]], "Zn": [[5.9, 6.62, 6.99], [10.58, 6.35, 10.0], [9.04, 6.26, 6.89]]}}, "density": {"method": "The volume that VASP's r²SCAN+rVV10 gave after the learned potential's quench.", "known_error": "It was 4% from the measured density (root mean square) in 45 oxide glasses and dense films.", "g_per_cm3": 6.37}, "thermal_conductivity": {"method": "Calculated by the harmonic theory of Allen and Feldman, in r²SCAN+rVV10 without spin, by our plane-wave PAW DFT code. That relaxed the cell's atoms again at its volume, to 0.003 eV/Å, and found its force constants by perturbation theory, at 500 eV and Γ. They were interpolated to 4×4×4 wavevectors, with the long-ranged forces of the Born charges. A mode's diffusivity sums its couplings to the others by the heat flux, and we gave that sum's delta function a Gaussian's standard deviation of 1 meV, which is four spacings of the lower half of the modes. The modes have Bose–Einstein statistics, and the structure is frozen at every temperature. Anharmonicity, the long free paths of sound waves, any electrons' heat and a film's interfaces are left out.", "known_error": "It usually reads low, and it failed its check on films. For about 55 bulk oxide glasses at room temperature, it gave a median 0.8 of the measured value, and 0.65 to 1.1 for eight in ten. About a quarter of those were measured as diffusivities, which we multiplied by our own heat capacities. For 19 oxide and nitride films the median was 0.8 too, but that range was 0.5 to 1.6, and it predicted the changes between one laboratory's films no better than assuming none. In–Zn and In–Ga–Zn oxides read 0.45 to 0.75, and no oxide of Hf or Zr could be checked. Other temperatures are nearly unchecked, and the cold values can be much lower still, as Si₃N₄'s was at 100 K.", "at_300_k_w_per_m_k": 0.763, "along_x_y_and_z_at_300_k_w_per_m_k": [0.758, 0.734, 0.797], "by_temperature_w_per_m_k": {"100 K": 0.419, "150 K": 0.554, "200 K": 0.649, "250 K": 0.716, "300 K": 0.763, "400 K": 0.821, "500 K": 0.853, "600 K": 0.872}}, "dielectric_response": {"method": "Perturbation theory in r²SCAN+rVV10 by our DFT code, on a shifted 2×2×2 mesh, with the ions' part from the harmonic modes at Γ. One soft mode can dominate that part in a cell.", "known_error": "These weren't themselves checked against measurements. In 356 oxide cells both constants were a median 2% above those of a method in VASP, whose static constant erred by about 25% against measured oxides. That one was 1.6 to 1.8 times too high for five of nine films with much La or Zr, and only 0.4 to 0.6 of the four highest measured constants, those of Nb₂O₅, SrTa₂O₆, LaLuO₃ and a bismuth borate.", "electronic_dielectric_constant": 4.26, "static_dielectric_constant": 14.0, "mean_born_charges_e": {"In": 3.35, "O": -2.06, "Sn": 4.0, "Zn": 2.3}}, "notes_on_the_results": {"remarks": ["1 of the 6 melts showed Bragg peaks at first, and ended amorphous only when cooled again, faster."]}, "run_times": ["r²SCAN+rVV10 relaxation, perturbation theory with a field and Allen–Feldman sums in our DFT code (101 atoms): 700 s on 16 vCPUs (AMD EPYC)."]}